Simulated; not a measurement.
{"formula": "SrPb5S6", "space_group": "C2/m", "property": "electric field gradients and quadrupole couplings", "method": {"name": "r²SCAN+rVV10", "program": "dft", "known_error": "In our tests on 74 crystals, 83 quadrupole couplings of various elements lay typically 10% from the measured ones, and within 25% four times in five, though small ones can be far off."}, "notes": ["The gradients are for atoms at rest. Vzz is the tensor's principal value of largest size. A coupling is the size of eQVzz/h, for the isotope's tabulated quadrupole moment Q (Stone, IAEA, INDC(NDS)-0833, 2021). A site's number counts its element's sites in the structure's order.", "Spin–orbit coupling is left out, which can move the gradients at and beside Pb. In our tests it moved some heavy elements' by next to nothing, and Bi's in Bi₂Se₃ by over half.", "We haven't compared a gradient at Pb1, Pb2 and Pb3 with measurement, so the known error doesn't cover it.", "The remaining notes are on the crystal's structure and ground state.", "Without spin–orbit coupling, the gap in r²SCAN+rVV10 of a compound of Pb, Bi or Po can be far wider than the real one, as it is in PbTe and Bi₂Te₃.", "With spin–orbit coupling a gap in r²SCAN+rVV10 is usually too narrow, so it needn't be nearer the real one than the gap without."], "caution": "Some of these results are doubtful; see the notes after them.", "structure": {"cell": {"a": 7.296, "b": 12.637, "c": 7.298, "beta": 109.47}, "sites": [["Sr", "2a", 0, 0, 0], ["Pb", "2d", 0, 0.5, 0.5], ["Pb", "4g", 0, 0.3334, 0], ["Pb", "4h", 0, 0.1668, 0.5], ["S", "4i", 0.2495, 0, 0.7503], ["S", "8j", 0.2493, 0.1665, 0.2491]], "relaxed_in": "r²SCAN+rVV10", "starting_structure": "a calculated one from the Alexandria database"}, "values": {"sites": {"Sr": {"Vzz_1e21_V_per_m2": 0.049, "asymmetry": 0.82, "isotope": "87Sr", "quadrupole_coupling_size_MHz": 0.362, "highest_NQR_line_MHz": 0.057}, "Pb1": {"Vzz_1e21_V_per_m2": 3.49, "asymmetry": 0.16}, "Pb2": {"Vzz_1e21_V_per_m2": -0.3, "asymmetry": 0.47}, "Pb3": {"Vzz_1e21_V_per_m2": -1.85, "asymmetry": 0.03}, "S1": {"Vzz_1e21_V_per_m2": -3.38, "asymmetry": 0.0, "Vzz_axis": "along its bonds to Pb and Sr", "isotope": "33S", "quadrupole_coupling_size_MHz": 5.68, "highest_NQR_line_MHz": 2.84}, "S2": {"Vzz_1e21_V_per_m2": -3.42, "asymmetry": 0.01, "Vzz_axis": "along its bonds to Pb and Sr", "isotope": "33S", "quadrupole_coupling_size_MHz": 5.75, "highest_NQR_line_MHz": 2.87}}}, "ground_state": {"method": "r²SCAN+rVV10", "program": "dft", "energy_above_hull_meV_per_atom": 6, "magnetic_order": "none"}, "notes_on_the_results": {"notes": ["By Löwdin's projections, S1's p orbital along the axis of Vzz holds 1.64 electrons, and the two across it 1.54 each on average; S2's p orbital along the axis of Vzz holds 1.64 electrons, and the two across it 1.54 each on average. These counts move charge from anions to cations, so they compare only between sites with like neighbours, and to about 0.03 electron. In our tests an imbalance of under 0.2 electron followed the gradient poorly.", "Where the asymmetry is near 1, Vzz's sign and axis say little."]}, "run_times": {"this_property": ["r²SCAN+rVV10 single point with electric field gradients (12 atoms, 5×5×5 k-mesh): 9 s on 16 vCPUs (Intel Xeon).", "r²SCAN+rVV10 single point (12 atoms, 5×5×5 k-mesh): 7 s on 16 vCPUs (AMD EPYC).", "Together these used 4.3 vCPU-minutes."]}}